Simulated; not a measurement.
{"formula": "SrZrPt2Ga2", "space_group": "P-3m1", "property": "optical response and colour of a metal", "method": {"name": "r²SCAN", "program": "dft", "known_error": "In our tests on 21 metals, its reflectance near 633 nm missed the measured one by 4 percentage points in the median, but by 19 to 28 in copper, TiN and AuAl₂, and in an earlier test by 38 in VN."}, "notes": ["The spectrum is that of independent particles, without local fields or spin–orbit coupling. The free electrons' damping isn't calculated, but taken as 0.1 eV. The transitions between bands are smeared by 0.1 eV, and their lifetimes, which would smooth peaks and dips, are left out.", "A reflectance is a flat surface's at normal incidence, and the colour is that of its mirror reflection in daylight. They and ε are means over polarisations. The film is free-standing and has that mean ε, and the sunlight is AM1.5G. The sphere is far smaller than the wavelength, and a value for a range is a mean over photon energy. The dip is the lowest clear local minimum from 390 to 750 nm, and its place is only rough.", "The lowest plasmon is taken as the first energy at which ε₁ rises through zero with an ε₂ under 2, or under 5 if that zero is sharp. The strongest peak of energy loss can lie far higher. Over 8 eV ε₁ often grazes zero, so the plasmon can be many eV wide, and another zero could have counted. Its energy hasn't been tested against measurement."], "values": {"unscreened_plasma_energy_of_free_electrons_eV": 4.12, "least_unscreened_plasma_energy_over_polarisations_eV": 3.04, "polarisation_of_plasmon_and_onset": "across c", "lowest_plasmon_eV": 13.11, "interband_onset_eV": null, "reflectance_percent": {"450 nm": 49, "550 nm": 43, "633 nm": 39, "650 nm": 41}, "permittivity_at_633_nm": {"ε1": 5.3, "ε2": 8.4}, "dip_in_reflectance": {"wavelength_nm": 620, "reflectance_percent": 38}, "interband_ε2": {"0.5 eV": 58, "0.75 eV": 27, "1 eV": 12, "1.25 eV": 10, "1.5 eV": 11, "2 eV": 8.8, "3 eV": 15, "5 eV": 8.1}, "colour_CIELAB": {"L*": 72, "a*": -3, "b*": -7, "C*": 7}, "sunlight_absorbed_by_an_opaque_piece_percent": 48, "daylight_through_a_10_nm_film_percent": 33, "width_of_hyperbolic_range_eV": 0.01, "absorption_of_a_small_sphere_in_water_um2_per_um3": {"400 to 700 nm": 15, "700 to 1350 nm": 6.8}, "mean_interband_ε2_from_800_to_2500_nm": 20}, "structure": {"cell": {"a": 4.426, "c": 7.375}, "sites": [["Sr", "1a", 0, 0, 0], ["Zr", "1b", 0, 0, 0.5], ["Pt", "2d", "1/3", "2/3", 0.3143], ["Ga", "2d", "1/3", "2/3", 0.6968]], "relaxed_in": "r²SCAN", "starting_structure": "a calculated one from the Alexandria database"}, "ground_state": {"method": "r²SCAN", "program": "dft", "energy_above_hull_meV_per_atom": 6, "magnetic_order": "none"}, "notes_on_the_results": {"notes": ["The free electrons' plasma energy is 4.12 eV (4.6 across c and 3.0 along c). The plasmon is given for light polarised across c, where the crystal conducts best. That polarisation's ε₁ first rises through zero at 1.94 eV, but with an ε₂ of 9.0 that is too damped to count as a plasmon. The lowest zero that is sharp, or has little loss, is the plasmon at 13.11 eV.", "Up to 8 eV, the mean ε₂ of the transitions between bands has local peaks of 18 at 2.5 eV and 8.1 at 5.0 eV. For light polarised across c, the ε₂ of the transitions between bands is already over 1 at 0.3 eV, the lowest energy that is looked at, so no onset is given. A clear window, in which it stays under 1 just above the plasmon, is looked for only where the plasmon lies under 5 eV.", "Between 0.5 and 5 eV, a small sphere of it in water absorbs with its most prominent peak at 3.96 eV, where its cross-section for each volume is 52 μm² per μm³ and ε is −1.0 + 6.4i for the polarisation that absorbs most. The sphere's plasmon needs ε₁ near −3.5 and a small ε₂.", "From 0.88 eV to 1.94 eV, ε₁ is negative for one polarisation and positive for another, and that is the widest of several such stretches. But to count as hyperbolic it has to be larger in size than ε₂ in both, and no such range is 0.05 eV wide. Within that stretch it comes nearest at 1.13 eV, where ε is −17 + 16i across c and 5.0 + 4.8i along c."]}, "run_times": {"this_property": ["r²SCAN single point with independent-particle optics (6 atoms, 576 k-points, 57 empty bands, k·p interpolation between the k-points): 12 min on 4 vCPUs (AMD EPYC)."]}}